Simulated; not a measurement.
{"material": "amorphous SiO₂/largely crystalline HfO₂ with an oxide layer of 50% Sc and 50% Ta, at 10.9×10¹⁴ cations/cm²", "family": "thinner and thicker dipole layers between amorphous silica and largely crystalline hafnia", "design": {"dopant": "Ta", "codopant": "Sc", "share": 50, "cations": 12}, "added_cations_1e14_per_cm2": {"Sc": 5.44, "Ta": 5.44}, "method": "Learned potentials made this structure. NEP89 quenched the two films, and PET-MAD relaxed them, and then, with every mass set to 25 u, melted the middle of the stack at 5000 K, held it at 3200 K for 4.5 ps, cooled it to 1400 K in 9 ps and then to 100 K, and relaxed it. r²SCAN at 500 eV (PAW, Γ point, dipole correction) then relaxed it for up to 12 steps, towards 0.12 eV/Å. Atoms tagged 0 stayed where the potentials put them, and those tagged 2 moved as one body. The undoped stacks' and crystalline oxides' values were calculated beforehand in the DFT code, with the same PAW files. A threshold shift is the vacuum step of a blank, which is the same stack with a layer of HfO₂, less this stack's. The blank's layer has as many cations as this one. What HSE06 adds to the blank is taken from a blank with eight. No cell was tested for whether bonds still join the silica to the hafnia.", "check_against_measurements": "At this dose the method failed its check. With La, Al and Y, mean shifts from the blank were 0.37 V off, where predicting no shift gives 0.29, though the three came out in the measured order. From the stack with no layer, which wasn't the check's zero, they were 0.20 V off. The measured values were interpolated or scaled from other doses, and the other elements and quantities are unchecked at this one. Measured with Sc alone, in other stacks: −0.05 V for a whole film of its oxide, with fixed charge taken out (Adachi et al., ECS Transactions 11(4), 157, 2007). Measured with Ta alone, in other stacks: about +0.1 V from a cap of unknown dose (Sato et al., VLSI Symposium 2008).", "limits": "There is no silicon channel, gate metal or fixed charge, and the layer was put at the interface by hand. The potentials have no explicit long-range electrostatics. PET-MAD's energies favour large dipoles more than r²SCAN's do, so it probably exaggerates differences between layers. The slab's free faces can set its gap. The melt's height is fixed by an assumed volume for each oxide, which the added thickness mostly repeats.", "note": "This is one small glass. Its step scatters from glass to glass by 0.6 to 1.2 V, depending on the layer, so only the mean of many is a prediction. A state's shares are as the DFT code divides it among the atoms, and another division would give other shares.", "zero_of_the_shifts": "The blank only adds HfO₂ to HfO₂, which should shift nothing, yet its vacuum step lies 0.41 ± 0.05 V from that of the stack with no layer, for an unknown cause. So the zero of these shifts is unsure by about that much, and those from the blank were mostly more negative than the measured ones. This layer's mean shift is negative from the blank and positive from the stack with no layer, so the calculation doesn't show which way it moves a threshold.", "threshold_shift_of_all_cells_V": {"mean": -0.111, "standard_error": 0.075, "cells": 128, "mean_from_the_stack_with_no_layer": 0.299}, "r2SCAN": {"vacuum_step_hafnia_less_silica_eV": -0.802, "slab_gap_eV": 3.923, "highest_filled_state_shares": {"Si": 0.0, "O": 0.95, "Hf": 0.03, "Ta": 0.01, "Sc": 0.01}, "lowest_empty_state_shares": {"Si": 0.01, "O": 0.29, "Hf": 0.01, "Ta": 0.21, "Sc": 0.47}, "threshold_shift_V": -0.546, "largest_force_left_eV_per_angstrom": 0.118, "dopants": {"Sc": {"effective_coordination_number": 5.07, "oxygen_bond_angstrom": 2.089, "share_of_its_oxygens_on_Si": 0.17, "share_of_its_oxygens_on_Hf": 0.66}, "Ta": {"effective_coordination_number": 4.93, "oxygen_bond_angstrom": 1.93, "share_of_its_oxygens_on_Si": 0.14, "share_of_its_oxygens_on_Hf": 0.64}}, "Si_O_Si_bridges": 44, "oxygens_on_one_Si": 8, "O_O_bonds": 0}, "structure_from_the_learned_potentials": {"cell_angstrom": [10.5, 10.5, 31.0], "elements": "Si O Si Si Si O O O O Si O O Si O O O O O Si O O Si O O Si Si O Si O Si O O O O Si O O Si O Si O O O Si Si O Si Si Si O Si O O O Si O O O O O O O O Si O O O O O Si O O O Hf Hf Hf Hf Hf Hf O Hf O Hf O O O O O Hf Hf O O O O Hf O O O Hf O O O O O Hf O O O O Hf Hf Hf Hf O O O O O O O O Hf O Hf O O O Hf O O O O Hf O O O O Hf O Hf O O Hf O O O O Ta O O O Sc O O Sc O O Ta O Ta O O O O O O O O O O O O Sc O Ta Sc Sc Sc Ta Ta", "tags": "111101100011101111100011001001100010010001111001001111000110010000110111121221211111212122211222211112121211212212112211112112211122112222221222111111111111111111111111111111111111", "positions_angstrom": [[9.385, 8.49, 12.158], [10.158, 9.933, 12.017], [5.572, 6.503, 11.42], [2.324, 7.356, 9.785], [8.864, 7.868, 6.647], [10.3, 2.027, 12.187], [1.633, 6.199, 10.707], [5.533, 2.681, 6.984], [7.373, 4.471, 6.344], [2.384, 2.802, 9.2], [3.395, 9.794, 13.036], [9.242, 3.676, 10.515], [6.74, 4.526, 13.625], [10.433, 10.126, 8.875], [4.629, 9.936, 10.703], [8.883, 1.081, 10.156], [8.206, 5.868, 9.993], [3.381, 1.757, 9.983], [7.867, 7.411, 9.706], [9.747, 3.645, 5.696], [7.304, 3.575, 8.789], [9.928, 2.061, 6.076], [4.497, 7.586, 12.017], [1.9, 1.114, 14.413], [4.35, 5.27, 9.104], [6.373, 3.944, 7.495], [2.455, 8.615, 10.798], [0.784, 9.171, 7.863], [3.167, 4.187, 8.985], [0.98, 6.092, 12.188], [0.475, 4.562, 12.304], [6.188, 0.344, 5.966], [8.029, 0.079, 7.811], [1.421, 7.861, 8.549], [0.081, 3.356, 11.317], [2.064, 2.247, 7.737], [4.922, 0.519, 8.318], [6.592, 1.756, 12.373], [10.311, 8.581, 6.726], [8.949, 4.845, 6.477], [3.718, 6.763, 9.184], [3.917, 7.433, 15.454], [6.209, 5.809, 12.724], [8.556, 4.462, 9.332], [4.732, 0.857, 9.945], [1.906, 10.106, 7.18], [2.13, 1.106, 6.603], [9.378, 0.8, 11.678], [5.07, 1.144, 6.818], [5.334, 5.141, 7.836], [2.725, 10.182, 14.47], [6.869, 8.254, 15.532], [5.862, 1.599, 10.906], [6.375, 7.468, 10.347], [7.746, 10.481, 6.205], [3.649, 1.097, 6.02], [9.071, 6.394, 5.972], [5.075, 5.197, 10.555], [7.075, 3.291, 12.555], [9.815, 1.931, 7.705], [0.899, 1.515, 5.605], [5.927, 1.095, 13.724], [9.45, 4.824, 8.034], [9.256, 0.728, 8.644], [8.181, 7.773, 8.132], [7.981, 8.925, 5.766], [1.973, 6.295, 13.478], [7.952, 0.764, 12.485], [8.751, 1.072, 5.488], [3.76, 8.997, 11.68], [8.758, 8.35, 10.659], [1.155, 3.038, 10.171], [1.808, 9.049, 21.668], [7.033, 9.17, 25.083], [5.258, 7.423, 20.199], [8.783, 6.586, 23.984], [5.28, 1.334, 23.981], [3.696, 4.56, 21.526], [5.28, 6.583, 23.985], [0.139, 6.738, 15.86], [7.141, 4.869, 21.384], [4.732, 6.893, 18.21], [7.323, 10.204, 18.001], [5.268, 8.944, 21.66], [1.779, 10.465, 25.452], [8.753, 6.348, 21.783], [0.036, 5.177, 23.504], [1.474, 6.43, 21.744], [0.032, 9.173, 25.083], [1.78, 6.584, 23.988], [0.028, 10.426, 23.499], [3.774, 0.689, 19.553], [0.501, 0.681, 19.77], [3.529, 10.422, 23.497], [0.032, 3.92, 25.085], [7.032, 2.447, 23.693], [1.779, 2.771, 25.509], [5.373, 6.214, 21.847], [8.74, 7.549, 19.912], [5.237, 1.001, 21.838], [7.071, 6.12, 19.69], [8.782, 8.022, 25.51], [7.263, 0.383, 16.042], [5.28, 10.463, 25.454], [6.93, 10.113, 21.414], [0.032, 7.703, 23.693], [1.733, 3.844, 21.578], [7.317, 3.476, 19.52], [8.779, 10.463, 25.458], [3.579, 10.197, 21.393], [8.782, 1.335, 23.983], [3.532, 9.17, 25.082], [0.079, 10.082, 21.419], [1.781, 8.024, 25.512], [8.769, 8.715, 18.031], [3.482, 5.983, 20.17], [7.033, 10.42, 23.498], [3.53, 7.696, 23.696], [3.492, 8.52, 20.001], [8.764, 9.004, 21.36], [5.257, 1.538, 17.613], [5.348, 2.371, 19.572], [0.031, 2.454, 23.69], [1.659, 2.44, 20.047], [8.712, 3.734, 21.732], [7.032, 7.697, 23.694], [8.778, 5.212, 25.455], [0.438, 5.31, 17.598], [8.805, 0.964, 21.782], [1.911, 1.135, 21.8], [5.281, 2.771, 25.508], [3.527, 5.17, 23.502], [10.383, 4.84, 21.344], [6.765, 0.818, 19.777], [7.029, 5.171, 23.5], [3.53, 2.448, 23.694], [5.279, 5.212, 25.457], [3.53, 3.919, 25.085], [8.783, 2.771, 25.511], [1.778, 1.336, 23.98], [5.22, 4.172, 18.266], [5.282, 8.022, 25.508], [7.031, 3.918, 25.083], [1.781, 5.214, 25.464], [1.724, 4.108, 18.578], [5.746, 3.807, 14.676], [0.017, 0.639, 16.458], [1.862, 7.508, 20.214], [8.867, 0.813, 18.473], [1.802, 8.898, 14.908], [0.198, 8.543, 19.834], [6.017, 2.103, 15.727], [10.361, 7.223, 12.395], [1.722, 6.805, 18.447], [10.479, 10.007, 18.146], [3.556, 3.173, 20.0], [8.042, 5.198, 14.348], [1.931, 6.976, 15.226], [2.114, 9.698, 17.816], [7.116, 4.59, 17.854], [7.382, 3.187, 16.765], [5.248, 9.346, 17.551], [10.118, 5.945, 19.614], [8.389, 8.585, 13.412], [0.369, 3.611, 16.25], [6.513, 6.032, 16.604], [2.513, 1.791, 17.267], [5.511, 3.658, 21.369], [10.343, 3.252, 19.949], [6.854, 8.699, 19.712], [8.846, 5.468, 17.382], [2.394, 5.552, 16.401], [7.182, 9.929, 14.324], [3.851, 10.476, 15.622], [3.669, 0.129, 17.616], [8.374, 6.576, 15.612], [8.759, 2.09, 20.105], [3.402, 5.178, 18.236], [1.152, 1.95, 16.001], [5.353, 7.622, 16.57]]}, "structure_after_r2SCAN": {"cell_angstrom": [10.5, 10.5, 31.0], "elements": "Si O Si Si Si O O O O Si O O Si O O O O O Si O O Si O O Si Si O Si O Si O O O O Si O O Si O Si O O O Si Si O Si Si Si O Si O O O Si O O O O O O O O Si O O O O O Si O O O Hf Hf Hf Hf Hf Hf O Hf O Hf O O O O O Hf Hf O O O O Hf O O O Hf O O O O O Hf O O O O Hf Hf Hf Hf O O O O O O O O Hf O Hf O O O Hf O O O O Hf O O O O Hf O Hf O O Hf O O O O Ta O O O Sc O O Sc O O Ta O Ta O O O O O O O O O O O O Sc O Ta Sc Sc Sc Ta Ta", "tags": "111101100011101111100011001001100010010001111001001111000110010000110111121221211111212122211222211112121211212212112211112112211122112222221222111111111111111111111111111111111111", "positions_angstrom": [[9.317, 8.467, 12.135], [10.101, 9.909, 12.012], [5.549, 6.556, 11.33], [2.31, 7.325, 9.755], [8.864, 7.868, 6.647], [10.28, 2.018, 12.18], [1.555, 6.15, 10.573], [5.533, 2.681, 6.984], [7.373, 4.471, 6.344], [2.384, 2.802, 9.2], [3.351, 9.945, 12.828], [9.252, 3.685, 10.493], [6.796, 4.625, 13.446], [10.433, 10.126, 8.875], [4.658, 9.927, 10.614], [8.881, 1.093, 10.145], [8.2, 5.889, 9.991], [3.376, 1.756, 9.979], [7.82, 7.418, 9.677], [9.747, 3.645, 5.696], [7.304, 3.575, 8.789], [9.928, 2.061, 6.076], [4.516, 7.648, 11.97], [1.786, 1.261, 14.126], [4.35, 5.27, 9.104], [6.373, 3.944, 7.495], [2.439, 8.582, 10.76], [0.784, 9.171, 7.863], [3.167, 4.187, 8.985], [0.925, 6.08, 12.06], [0.482, 4.547, 12.277], [6.188, 0.344, 5.966], [8.029, 0.079, 7.811], [1.421, 7.861, 8.549], [0.076, 3.34, 11.302], [2.064, 2.247, 7.737], [4.922, 0.519, 8.318], [6.59, 1.852, 12.23], [10.311, 8.581, 6.726], [8.949, 4.845, 6.477], [3.718, 6.763, 9.184], [3.849, 7.623, 15.062], [6.321, 5.948, 12.582], [8.548, 4.478, 9.333], [4.729, 0.869, 9.909], [1.906, 10.106, 7.18], [2.13, 1.106, 6.603], [9.369, 0.795, 11.661], [5.07, 1.144, 6.818], [5.334, 5.141, 7.836], [2.593, 10.329, 14.204], [6.826, 8.55, 15.472], [5.896, 1.642, 10.767], [6.284, 7.458, 10.169], [7.746, 10.481, 6.205], [3.649, 1.097, 6.02], [9.071, 6.394, 5.972], [5.044, 5.194, 10.563], [7.128, 3.363, 12.389], [9.815, 1.931, 7.705], [0.899, 1.515, 5.605], [5.833, 1.206, 13.516], [9.45, 4.824, 8.034], [9.256, 0.728, 8.644], [8.181, 7.773, 8.132], [7.981, 8.925, 5.766], [1.995, 6.416, 13.225], [7.921, 0.804, 12.429], [8.751, 1.072, 5.488], [3.752, 9.027, 11.585], [8.602, 8.404, 10.675], [1.143, 3.001, 10.16], [1.707, 9.069, 21.212], [6.93, 9.209, 24.596], [5.159, 7.48, 19.774], [8.68, 6.625, 23.497], [5.178, 1.373, 23.494], [3.562, 4.596, 21.052], [5.178, 6.622, 23.498], [0.057, 6.865, 15.501], [7.045, 4.889, 20.921], [4.606, 6.965, 17.805], [7.274, 10.088, 17.562], [5.19, 8.999, 21.189], [1.677, 10.504, 24.965], [8.648, 6.375, 21.306], [-0.067, 5.216, 23.018], [1.381, 6.444, 21.282], [-0.071, 9.212, 24.596], [1.678, 6.623, 23.501], [-0.075, 10.466, 23.012], [3.595, 0.796, 19.172], [0.488, 0.664, 19.27], [3.427, 10.461, 23.01], [-0.071, 3.959, 24.598], [6.93, 2.486, 23.206], [1.676, 2.81, 25.022], [5.282, 6.258, 21.377], [8.671, 7.559, 19.491], [5.145, 1.057, 21.352], [6.973, 6.144, 19.226], [8.68, 8.06, 25.024], [7.144, 0.594, 15.774], [5.178, 10.502, 24.967], [6.847, 10.171, 20.921], [-0.07, 7.742, 23.206], [1.648, 3.841, 21.074], [7.201, 3.528, 19.092], [8.677, 10.502, 24.971], [3.464, 10.24, 20.944], [8.68, 1.374, 23.496], [3.429, 9.209, 24.595], [-0.011, 10.132, 20.929], [1.678, 8.063, 25.025], [8.744, 8.638, 17.53], [3.372, 6.065, 19.735], [6.931, 10.459, 23.011], [3.428, 7.735, 23.209], [3.4, 8.59, 19.546], [8.665, 9.042, 20.903], [4.906, 1.764, 17.184], [5.254, 2.45, 19.141], [-0.072, 2.494, 23.204], [1.595, 2.443, 19.47], [8.624, 3.762, 21.262], [6.93, 7.736, 23.207], [8.676, 5.252, 24.968], [0.313, 5.406, 17.19], [8.685, 1.002, 21.284], [1.797, 1.16, 21.328], [5.179, 2.81, 25.021], [3.425, 5.209, 23.015], [10.317, 4.82, 20.877], [6.586, 0.819, 19.236], [6.926, 5.21, 23.013], [3.428, 2.486, 23.207], [5.177, 5.251, 24.97], [3.427, 3.958, 24.598], [8.68, 2.81, 25.024], [1.676, 1.375, 23.493], [5.154, 4.313, 17.818], [5.179, 8.061, 25.021], [6.929, 3.958, 24.596], [1.678, 5.253, 24.977], [1.592, 4.23, 18.171], [5.676, 3.962, 14.39], [-0.235, 0.68, 16.005], [1.78, 7.551, 19.773], [8.783, 0.673, 18.153], [1.673, 9.042, 14.597], [0.092, 8.568, 19.405], [5.877, 2.262, 15.448], [10.264, 7.172, 12.237], [1.618, 6.917, 17.978], [10.416, 9.977, 17.675], [3.463, 3.304, 19.443], [8.106, 5.264, 14.157], [1.871, 7.113, 14.954], [2.01, 9.685, 17.346], [7.023, 4.727, 17.445], [7.328, 3.281, 16.414], [5.096, 9.458, 17.264], [10.06, 5.963, 19.191], [8.375, 8.526, 13.439], [0.191, 3.702, 15.892], [6.42, 6.17, 16.163], [2.128, 1.82, 17.106], [5.383, 3.708, 20.922], [10.251, 3.226, 19.458], [6.802, 8.699, 19.251], [8.739, 5.627, 17.016], [2.35, 5.617, 15.999], [7.124, 10.085, 14.143], [3.728, 10.658, 15.323], [3.532, 0.195, 17.282], [8.339, 6.813, 15.279], [8.642, 2.132, 19.613], [3.299, 5.191, 17.83], [0.924, 2.02, 15.689], [5.24, 7.722, 16.234]]}, "run_times": ["melt and quench of 2 cells with the learned potential PET-MAD, 64 runs (180 atoms): 2,666 to 7,675 s each on 4 vCPUs (AMD EPYC, Intel Xeon).", "r²SCAN relaxation, 128 runs (180 atoms): 144 to 955 s each on 16 vCPUs (AMD EPYC, Intel Xeon).", "HSE06 single point, 4 runs (180 atoms): 532 to 933 s each on 16 vCPUs (AMD EPYC)."]}